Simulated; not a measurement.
{"fragment": "CH3CH2CH", "formula": "C3H6", "face": "CsCl-type RuSi(110)", "about": "Part of a network of reactions for the thermal atomic layer deposition of RuSi on itself. The slab was cut from the crystal at rev-vdW-DF2's lattice (a = 2.931 Å), and is 6.3 Å thick, with its lowest 50% of atoms held and Ru and Si outermost. In rev-vdW-DF2 it had the lowest surface energy of 8 endings of 5 low-index faces that aren't polar, each in its smallest cell, at chemical potentials midway between those of the film's equilibria with its two neighbouring solids. In rev-vdW-DF2's tests of this slab with Cl, CO and an adatom, a finer k-mesh than the energies' moved an energy of adsorption by up to 0.03 eV (1.5%), a wider cell (where the site was the same) by 0.02 eV (1.1%), and more held layers by 0.04 eV (2.2%), where the percentages are of those energies' mean size. The film is taken to be this form of the crystal, though it may grow in another, or be amorphous.", "method": "Plane-wave PAW DFT. rev-vdW-DF2 made the structures and vibrations, from starts that learned potentials proposed, and r²SCAN+rVV10, optB88-vdW and RPBE are single points on those structures. optB88-vdW is close kin to rev-vdW-DF2, so their agreement shows little, and RPBE has no dispersion, so it binds large fragments too weakly. A star marks what is adsorbed. Each fragment is alone in its cell on a clean face, where a film that grows is crowded and rough. Energies are electronic, with no zero-point energy unless they say so. The slab is Ru32Si32, with its lowest 32 atoms held, in a cell of 0.97 nm² by 25 Å, with a dipole correction. Its k-mesh is 2×2 shifted for structures and 3×3 for energies, which are extrapolated from a Gaussian smearing of 0.2 eV. Each energy had a search for lower electronic states. rev-vdW-DF2's also tested for a magnet, and the other methods have spin only where it found one. Free molecules and solids were relaxed in rev-vdW-DF2 too, in cells and meshes of their own, and each method has one cutoff for them and the slab. Atoms count as bonded within 1.22 times the sum of their covalent radii plus 0.1 Å, and hollows of different stacking aren't told apart. Wavenumbers are with the slab held still, so by the reduced mass the stretch of a bond to one of its atoms is too low, by up to about half where that atom is much the lighter.", "search": "The learned potential PET-MAD relaxed 112 starts, which were made by docking it at random sites. It then tried 64 changes to the lowest. Another learned potential relaxed 144 more starts. DFT relaxed 5 of the proposed structures.", "known_errors": ["Against 9 binding energies of H, O and small molecules on Ru, Rh and Ir, derived from measurements, the mean absolute error was 0.33 eV (29% of the mean size) in rev-vdW-DF2, 0.49 (43%) in r²SCAN+rVV10, 0.33 (29%) in optB88-vdW and 0.29 (25%) in RPBE. In rev-vdW-DF2, all of them were too strong. RPBE's error is mostly that of NH₃ and two alkanes, which it binds too weakly or not at all. In rev-vdW-DF2, 7 differences between them of over 0.2 eV (0.61 on average) were 25% off, and 100% had the right sign. So rev-vdW-DF2 missed our pass mark (0.2 eV and 25%, with differences under 50% off and 85% right in sign). Trends between faces are barely tested. No measured case had a halogen, a precursor or a large ligand, or was on Mo or a compound.", "A random 75 early fragments were searched again, about three times as hard and from another seed. In rev-vdW-DF2 that found a state over 0.1 eV lower (3% of a mean formation energy) in 6 of them, by at most 0.8 eV. The larger ones among them had had about 50 to 65 starts on PET-MAD, where later ones have 112."], "first_starts_that_became_something_else_on_PET-MAD": {"CH3CHCH2*": 1}, "formation_energy_eV": {"reaction": "3 CH4(g) → CH3CH2CH* + 3 H2(g)", "rev-vdW-DF2": 2.35, "r²SCAN+rVV10": 2.55, "optB88-vdW": 2.39, "RPBE": 3.46, "range": "1.11 eV, 41% of their mean size (0.20 eV without RPBE)", "signs": "agree"}, "in_rev-vdW-DF2": {"bonded": "C to 2 Ru and 1 Si; H to 1 Ru", "bonds_to_the_slab_Å": {"C1–Si(s)": [1.87], "C1–Ru(s)": [2.16, 2.36], "H2–Ru(s)": [1.85]}, "own_bonds_Å": {"C1–H2": 1.19, "C1–C3": 1.53, "C3–H4": 1.1, "C3–H5": 1.1, "C3–C6": 1.53, "C6–H7": 1.1, "C6–H8": 1.1, "C6–H9": 1.1}, "bader_charge_e": -0.89, "bader_charges_e": {"C1": -0.95, "H2": -0.03, "C3": 0.07, "H4": 0.0, "H5": 0.0, "C6": 0.02, "H7": 0.0, "H8": -0.0, "H9": -0.01}, "work_function_eV": {"clean": 5.14, "with_it": 4.7}, "d_band_centre_of_the_bonded_atoms_when_clean_eV": -1.33, "largest_move_of_a_slab_atom_Å": 0.26, "wavenumbers_cm-1": "52 82 130 221 242 302 467 541 664 777 890 1012 1035 1051 1234 1267 1355 1412 1438 1444 1539 2047 2907 2931 2944 2996 3012", "poses_and_their_eV_above_it_on_the_structures_mesh": [["C to 2 Ru and 1 Si; H to 1 Ru", 0.0], ["C to 2 Ru and 1 Si; H to 1 Ru (×2); C to 1 Ru", 0.1], ["C to 2 Ru and 1 Si; H to 1 Ru", 0.11], ["C to 1 Ru and 1 Si", 0.22]], "structure_Å": "C1 0.00 0.00 1.28; H2 -1.04 -0.51 1.56; C3 0.50 0.28 2.70; H4 -0.12 1.09 3.14; H5 1.53 0.67 2.63; C6 0.46 -0.96 3.59; H7 0.80 -0.71 4.61; H8 1.12 -1.75 3.19; H9 -0.56 -1.37 3.66; Si(s) 1.06 -0.92 0.04; Ru(s) -0.10 1.66 -0.10; Ru(s) -1.79 -0.66 -0.12"}, "run_times": ["a search for a fragment's poses with the learned potential PET-MAD (73 atoms): 337 s on 16 vCPUs (AMD EPYC).", "relaxations with a learned potential, and not DFT (73 atoms): 7 s on one shared H100.", "rev-vdW-DF2 relaxation of a slab, 6 runs (64 to 73 atoms): 22 to 214 s each on 16 vCPUs (AMD EPYC, Intel Xeon).", "rev-vdW-DF2 single point on a slab, with a search for lower electronic states, 3 runs (64 to 73 atoms): 13 to 164 s each on 16 vCPUs (AMD EPYC).", "r²SCAN+rVV10 single point on a slab, with a search for lower electronic states, 2 runs (64 to 73 atoms): 79 to 656 s each on 16 vCPUs (AMD EPYC, Intel Xeon).", "optB88-vdW single point on a slab, with a search for lower electronic states, 2 runs (64 to 73 atoms): 22 to 33 s each on 16 vCPUs (AMD EPYC).", "RPBE single point on a slab, with a search for lower electronic states, 2 runs (64 to 73 atoms): 19 to 33 s each on 16 vCPUs (AMD EPYC).", "rev-vdW-DF2 force constants of an adsorbate by finite differences in the DFT code, 2 runs (73 atoms): 816 to 1,330 s each on 16 vCPUs (Intel Xeon)."]}